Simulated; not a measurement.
{"formula": "C5H6CoO4", "space_group": "P2/c", "property": "band gap", "method": {"name": "HSE06, without phonons or spin–orbit coupling", "program": "dft", "known_error": "In our tests on 44 magnetic insulators of 3d metals, HSE06 missed the measured gap, mostly an edge of absorption, by 0.7 eV on average, and was usually too wide."}, "notes": ["Whether the gap is direct is judged in the zone of the magnetic cell, which is twice as large as the crystal's primitive cell and folds its bands.", "Excitations within a partly filled d shell can absorb light far below this gap.", "The remaining notes are on the crystal's structure and ground state.", "r²SCAN+rVV10 can choose the wrong magnetic order, or give one to a crystal that really has none."], "caution": "The crystal's structure or ground state is in some doubt; see the notes after the results.", "values": {"band_gap_eV": 5.14, "gap_type": "indirect", "least_direct_gap_eV": 5.19}, "structure": {"cell": {"a": 13.595, "b": 4.726, "c": 9.074, "beta": 88.82}, "sites": [["Co", "4g", 0.2525, 0.0268, -0.0044], ["H", "4g", 0.0364, 0.3776, 0.1686], ["H", "4g", 0.0433, 0.1641, 0.9071], ["H", "4g", 0.1236, 0.4517, 0.8947], ["H", "4g", 0.386, 0.2596, 0.2391], ["H", "4g", 0.47, 0.246, 0.0931], ["H", "4g", 0.4586, 0.2803, 0.8247], ["C", "2e", 0, 0.5151, 0.25], ["C", "2f", 0.5, 0.58, 0.25], ["C", "4g", 0.0776, 0.3119, 0.8286], ["C", "4g", 0.1464, 0.1436, 0.7311], ["C", "4g", 0.3583, 0.448, 0.5707], ["C", "4g", 0.4296, 0.3947, 0.1645], ["O", "4g", 0.1348, 0.1365, 0.5932], ["O", "4g", 0.2175, 0.0088, 0.7872], ["O", "4g", 0.2878, 0.424, 0.0101], ["O", "4g", 0.3692, 0.1841, 0.5536]], "relaxed_in": "r²SCAN+rVV10", "starting_structure": "a measured one from the Crystallography Open Database"}, "ground_state": {"method": "r²SCAN+rVV10", "program": "dft", "energy_above_hull_meV_per_atom": 121, "band_gap_eV": 2.45, "magnetic_order": "antiferromagnetic"}, "notes_on_the_results": {"notes": ["The remaining notes are on the crystal's structure and ground state.", "Its volume ends 7% smaller than in the measured structure from which it began."]}, "run_times": {"this_property": ["HSE06 single point with band energies (128 atoms, 6 k-points, bands at 2 k-points, spin-polarised): 2.2 min on 32 vCPUs (AMD EPYC)."]}}